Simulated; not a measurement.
{"capacitor": "A film of polar (Pca2₁) HfO₂ (001), 8 cation planes thick, at the polar bulk's lattice, between Ti-ended TiC(111) electrodes", "model": "It's a periodic stack at 0 K, which starts as one domain with abrupt, coherent interfaces, though the search may move their outermost anions. One slab of the electrode joins the film's top to the next image's bottom, which shorts the capacitor. The cell's area is 78.5 Å², each plane has 6 of the film's cations, and the electrodes are strained onto it. Unless a change is named, the film starts stoichiometric, with each face ending in half of a plane of O, one for each outermost cation. Polarisation is counted from the cubic fluorite's, with every O kept between its two planes of cations.", "method": "Plane-wave PAW DFT in VASP 6.6.1 at 520 eV, with 2 irreducible k-points, Gaussian smearing of 0.15 eV and no spin. For each face the learned potential PET-MAD proposed structures, from a basin-hopping search of the registry and the outermost atoms' places, at one orientation of the electrode. Where it found several low ones, they were ranked by three DFT steps each, in a film of 6 cation planes whose middle was held as in the bulk. The whole stack's atoms and its third cell vector were then relaxed in r²SCAN+rVV10, with PET-MAD proposing the steps. Every other method is a single point on that structure. A barrier is the distance from the Fermi level to the film's band edge, extrapolated to its outermost cations along the straight line of the electrostatic potential at its middle's atoms, whose slope is the field. In a polar (001) fluorite that line is fitted with a tail from each face, which falls to 31% a plane, so its field is the one that the middle would have without the faces' distortions. r²SCAN+rVV10's edges are those of a crystal that repeats the film's middle, on a Γ-centred mesh and without spin–orbit coupling. Each other method's edges are those, moved by its difference from r²SCAN+rVV10 in the bulk. r²SCAN+rVV10, PBEsol, LDA and RPBE, whose gaps are too small, are each self-consistent in the whole stack, as is TASK, whose gap is wider. The values with HSE06's edges keep r²SCAN+rVV10's potential and Fermi level in the stack. The polarisation is the Berry phase of the crystal that repeats the middle, and the displacement field adds the electrons' response to the film's field, by PBEsol's optical permittivity. A layer's offset is null where it lacks a fifth or more of the bulk's anions. A contact is a pair within 1.2 times the sum of its covalent radii, and isn't a bond where anions lie between two metals.", "known_errors": "These ideal interfaces miss our marks against measured ones, which are rough, oxidised and full of defects. Our 52 barriers with HSE06's edges are a mean of 0.6 eV (28%) off, counting three that we couldn't calculate as wholly wrong, and their changes between electrodes 0.47 eV (94%), with 71% of signs right. In GaN the Fermi level always came out too near the valence band, by up to 1.2 eV. In our own tests, HSE06 in the whole stack differed from its edges alone by a mean of 0.15 eV, and by up to 0.7 (25%). An electrode twice as thick moved two stacks' barriers by up to 0.07 eV (3%), and Quantum ESPRESSO matched VASP's PBEsol barriers to a mean of 0.01 eV (under 1%). The barriers' changes on switching also miss our mark. Eight are a mean of 0.7 eV (130%) from measured ones, which is worse than guessing no change. SrRuO₃'s screening length on BaTiO₃ is 2.1 and 3.4 times two measured ones. An electrode twice as thick moved two stacks' changes by 0.05 eV (14 and 10%). Faces of nearly the same energy can have very different barriers, and the search can miss a lower one. Between HfO₂, Hf₀.₅Zr₀.₅O₂ and ZrO₂ on one electrode, beyond the usual shift between those films, 30% of the barriers differed by over 0.25 eV (14% of their mean), and the worst by 2.5 eV, which can reverse the change on switching. So such a difference may come from the face that was found, and not from the film or electrode.", "numerical_checks": "The relaxation took 39 DFT points, and left a largest force of 0.032 eV/Å. With the faces' tails fitted, r²SCAN+rVV10's voltage across the film, as the top's barrier less the bottom's, is -0.53 V, where a plain line gives -0.33. A single point with spin ended with moments of up to 0.26 µB, on Hf, and an energy 0.079 eV a cell lower. A finer k-mesh moves PBEsol's barriers by up to 0.014 eV (0.3% of its gap), and the voltage across the film from -0.432 to -0.449 V (by 4%). Spin moves r²SCAN+rVV10's barriers by up to 0.059 eV (1.2% of its gap), and the voltage across the film from -0.526 to -0.580 V (by 10%).", "the_film's_bulk": {"lattice": "stress-free", "atoms_in_its_cell": 12, "that_cell's_r²SCAN+rVV10_edges_A": [5.221, 5.012, 5.035], "angles_deg": [90.0, 90.0, 90.0], "gaps_eV": {"r²SCAN+rVV10": 4.95, "PBEsol": 4.36, "LDA": 4.28, "RPBE": 4.54, "TASK": 5.82, "HSE06": 6.12}, "the_polar_phase's_r²SCAN+rVV10_polarisation_across_the_film_uC_per_cm2": 54.8, "its_PBEsol_optical_permittivity": 5.0}, "the_electrodes": {"crystal": "rock-salt TiC", "face": "Ti-ended TiC(111)", "r²SCAN+rVV10_bulk_a_b_c_A": [4.319, 4.319, 4.319], "principal_strains_to_fit_the_film_percent": [-1.3, -1.5], "atomic_planes": 7, "atoms_in_its_first_plane": {"Ti": 10}}, "on_switching": {"about": "The downward state is the upward one inverted. Each polarity has its own lowest interfaces, so these include any change in their bonding or registry, which a real electrode may not follow. The effective screening length is ε₀ times the barrier's change over the displacement field's, and is negative where that bonding outweighs the imperfect screening.", "either_electrode": {"electron_barrier_with_the_polarisation_pointing_away_less_towards_it_eV": {"r²SCAN+rVV10": 0.53, "PBEsol": 0.43, "LDA": 0.44, "RPBE": 0.5, "TASK": 0.66, "the_methods_agree_in_sign": "yes", "PBEsol_on_a_finer_k-mesh": 0.45, "r²SCAN+rVV10_with_spin": 0.58}, "r²SCAN+rVV10_effective_screening_length_A": 0.047}}, "polarised_upwards": {"outcome": "It stays polar, with 93% of the bulk's polarisation across its middle, though at a face it became distorted.", "between_the_outermost_cation_planes_A": 17.36, "barriers_at_the_bottom_and_top_eV": {"HSE06's edges on r²SCAN+rVV10's line-up": {"for_electrons": [1.5, 0.97], "for_holes": [4.6, 5.13]}, "r²SCAN+rVV10": {"for_electrons": [1.07, 0.55], "for_holes": [3.85, 4.38]}, "PBEsol": {"for_electrons": [0.9, 0.47], "for_holes": [3.44, 3.87]}, "LDA": {"for_electrons": [0.88, 0.44], "for_holes": [3.38, 3.82]}, "RPBE": {"for_electrons": [1.02, 0.52], "for_holes": [3.51, 4.01]}, "TASK": {"for_electrons": [1.41, 0.75], "for_holes": [4.39, 5.05]}, "PBEsol_on_a_finer_k-mesh": {"for_electrons": [0.92, 0.47], "for_holes": [3.43, 3.88]}, "r²SCAN+rVV10_with_spin": {"for_electrons": [1.13, 0.55], "for_holes": [3.79, 4.37]}}, "upward_field_in_the_film_MV_per_cm": {"r²SCAN+rVV10": -3.0, "PBEsol": -2.5, "LDA": -2.5, "RPBE": -2.9, "TASK": -3.8}, "r²SCAN+rVV10_in_the_middle": {"upward_polarisation_of_its_structure_at_no_field_uC_per_cm2": 51.3, "upward_displacement_field_uC_per_cm2": 49.9, "strain_across_the_film_percent": 0.1}, "r²SCAN+rVV10_cation_planes_from_the_bottom": {"height_A": [0.0, 2.49, 5.01, 7.53, 10.05, 12.57, 15.07, 17.36], "cations'_offset_above_their_layer's_anions_A": [null, 0.26, 0.27, 0.27, 0.27, 0.27, 0.18, null], "that_offset_in_the_bulk_A": [0.29, 0.29, 0.29, 0.29, 0.29, 0.29, 0.29, 0.29], "states_at_the_Fermi_level_per_eV_and_cation": [0.22, 0.013, 0.0018, 0.0003, 0.0014, 0.02, 0.066, 0.36], "nearest_phase_of_each_pair_of_neighbouring_layers": ["polar upwards", "polar upwards", "polar upwards", "polar upwards", "polar upwards", "polar upwards", "distorted"], "cations'_mean_Bader_charge_e": [2.15, 2.65, 2.66, 2.66, 2.65, 2.62, 2.51, 1.91]}, "r²SCAN+rVV10_interfaces": {"bottom": {"outermost_cations_to_the_electrode's_first_plane_A": 2.82, "that_plane's_buckling_A": 0.15, "outermost_non-metals'_heights_beyond_those_cations_A": {"O": [1.36, 1.36, 1.49, 1.51, 1.64, 1.65]}, "contacts_from_the_film_to_the_electrode": [{"pair": "O–Ti", "per_nm2": 22.9, "shortest_and_mean_A": [2.08, 2.19]}, {"pair": "Hf–Ti", "per_nm2": 26.7, "shortest_and_mean_A": [2.97, 3.46]}], "Bader_charge_of_the_electrode's_nearer_half_e_per_nm2": 6.3, "outermost_non-metals'_mean_Bader_charges_e": {"O": -1.38}, "search": "PET-MAD relaxed 192 structures, and DFT tried 4. In J/m² over the chosen one they had 0.00, 0.02, 0.05, 0.24 in r²SCAN+rVV10, roughly, and 0.00, 0.03, 0.05, 0.22 on PET-MAD."}, "top": {"outermost_cations_to_the_electrode's_first_plane_A": 2.69, "that_plane's_buckling_A": 0.14, "outermost_non-metals'_heights_beyond_those_cations_A": {"O": [1.18, 1.2, 1.2, 1.26, 1.47, 1.53]}, "contacts_from_the_film_to_the_electrode": [{"pair": "O–Ti", "per_nm2": 22.9, "shortest_and_mean_A": [2.09, 2.24]}, {"pair": "Hf–Ti", "per_nm2": 25.5, "shortest_and_mean_A": [2.9, 3.32]}], "the_film_is_reconstructed_here": "Its atoms under the outermost cations lie up to 0.9 Å from the bulk's sites.", "Bader_charge_of_the_electrode's_nearer_half_e_per_nm2": 6.04, "outermost_non-metals'_mean_Bader_charges_e": {"O": -1.38}, "search": "PET-MAD relaxed 192 structures, and DFT tried 4. In J/m² over the chosen one they had 0.00, 0.02, 0.01, 0.00 in r²SCAN+rVV10, roughly, and 0.00, 0.02, 0.03, 0.41 on PET-MAD."}}, "r²SCAN+rVV10_structure": {"formula": "O96Hf48Ti40C30", "cell_A": [[5.221, 0.0, 0.0], [0.0, 15.035, 0.0], [-1.867, 6.034, 30.144]], "only_these_atoms_are_printed": "those from 0.7 Å inside the outermost cations' planes to 3.7 Å outside", "atoms_x_y_z_A": "Ti 3.45 11.82 -2.89; Ti 0.83 10.34 -2.88; Ti 0.85 13.31 -2.87; Ti 3.37 14.83 -2.83; Ti 0.77 1.24 -2.81; Ti 3.48 2.72 -2.81; Ti 0.87 4.29 -2.80; Ti 3.41 8.87 -2.79; Ti 3.48 5.78 -2.75; Ti 0.84 7.33 -2.74; O 1.77 11.85 -1.65; O 4.36 10.40 -1.64; O 4.25 1.19 -1.51; O 1.47 14.74 -1.49; O 1.51 8.86 -1.36; O 4.10 13.36 -1.36; Hf 5.12 14.85 -0.09; Hf 2.57 7.43 -0.02; Hf 5.20 4.87 -0.01; Hf 2.60 2.36 0.00; Hf 0.05 9.78 0.05; Hf 2.66 12.45 0.06; Hf 2.29 15.01 17.16; Hf 0.01 7.21 17.36; Hf 2.65 4.85 17.38; Hf 5.13 12.15 17.38; Hf 5.14 2.53 17.43; Hf 2.61 9.94 17.47; O 0.93 1.10 18.54; O 3.44 11.67 18.56; O 0.84 10.53 18.57; O 3.40 2.85 18.62; O 0.70 13.32 18.83; O 3.30 14.81 18.89; Ti 1.53 5.85 19.98; Ti 4.18 4.27 19.98; Ti 1.66 2.78 19.99; Ti 4.11 7.33 20.03; Ti 1.49 8.86 20.04; Ti 4.18 10.33 20.05; Ti 4.16 1.29 20.07; Ti 1.56 11.82 20.10; Ti 4.18 13.37 20.12; Ti 1.57 14.79 20.12"}}, "run_times": ["r²SCAN+rVV10 relaxation of the film's bulk crystal in VASP (12 atoms): 678 s on 32 vCPUs (AMD EPYC).", "r²SCAN+rVV10, PBEsol, LDA, RPBE, TASK band edges of the film's bulk crystal in VASP (12 atoms): 100 s on 32 vCPUs (AMD EPYC).", "HSE06 band edges of the film's bulk crystal in VASP (12 atoms): 1,671 s on 32 vCPUs (AMD EPYC).", "r²SCAN+rVV10 Berry phases and PBEsol optical permittivity of the film's bulk crystal in VASP (12 atoms): 1,045 s on 32 vCPUs (AMD EPYC).", "r²SCAN+rVV10 relaxation of an electrode's bulk crystal in VASP (8 atoms): 642 s on 16 vCPUs (AMD EPYC).", "search for an interface's structure with the learned potential PET-MAD, 2 runs (142 atoms): 653 to 762 s each on 32 vCPUs (AMD EPYC).", "first relaxation of a capacitor with the learned potential PET-MAD, 8 runs (178 to 214 atoms): 13 to 32 s each on 8 vCPUs (Intel Xeon).", "r²SCAN+rVV10 relaxation of a capacitor in VASP, with steps from PET-MAD, 12 runs (178 to 214 atoms): 2,540 to 15,112 s each on 32 vCPUs (AMD EPYC, Intel Xeon).", "r²SCAN+rVV10 single point of a capacitor in VASP, with Bader charges by critic2 (214 atoms): 2,989 s on 32 vCPUs (AMD EPYC).", "PBEsol, LDA, RPBE single points of a capacitor in VASP (214 atoms): 2,830 s on 32 vCPUs (Intel Xeon).", "PBEsol single point of a capacitor in VASP (214 atoms): 3,398 s on 32 vCPUs (AMD EPYC).", "r²SCAN+rVV10 single point of a capacitor with spin in VASP (214 atoms): 5,144 s on 32 vCPUs (AMD EPYC).", "TASK single point of a capacitor in VASP (214 atoms): 3,700 s on 32 vCPUs (AMD EPYC).", "r²SCAN+rVV10 band edges and Berry phase of a crystal that repeats the film's middle in VASP (12 atoms): 226 s on 32 vCPUs (AMD EPYC)."]}